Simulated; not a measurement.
{"material": "amorphous SiO₂/largely crystalline HfO₂ with an oxide layer of 50% Ce and 50% Y", "family": "dipole layers between amorphous silica and largely crystalline hafnia", "design": {"dopant": "Y", "codopant": "Ce", "share": 50}, "added_cations_1e14_per_cm2": {"Ce": 3.63, "Y": 3.63}, "method": "Learned potentials made this structure. NEP89 quenched the two films, and PET-MAD relaxed them, and then, with every mass set to 25 u, melted the middle of the stack at 5000 K, held it at 3200 K for 4.5 ps, cooled it to 1400 K in 9 ps and then to 100 K, and relaxed it. r²SCAN at 500 eV (PAW, Γ point, dipole correction) then relaxed it for up to 12 steps, towards 0.12 eV/Å. Atoms tagged 0 stayed where the potentials put them, and those tagged 2 moved as one body. The undoped stacks' and crystalline oxides' values were calculated beforehand in the DFT code, with the same PAW files. A threshold shift is the vacuum step of a blank, which is the same stack with a layer of HfO₂, less this stack's.", "check_against_measurements": "This method missed its check: for six elements, differences between mean shifts were 0.32 V off, where 0.25 was allowed and predicting no change gives 0.44. That supports a large change's direction, and not its size. The other quantities are unchecked. No measured shift was compared for Ce. Measured with Y alone, in other stacks: −0.14 V for 0.1 nm of its oxide, and −0.22 V for 0.7 nm (Zheng et al., IEEE Transactions on Electron Devices, 2022).", "limits": "There is no silicon channel, gate metal or fixed charge, and the layer was put at the interface by hand. The potentials have no explicit long-range electrostatics. PET-MAD's energies favour large dipoles more than r²SCAN's do, so it probably exaggerates differences between layers. The slab's free faces can set its gap. The melt's height is fixed by an assumed volume for each oxide, which the added thickness mostly repeats.", "note": "This is one small glass. Its step scatters from glass to glass by 0.6 to 1.2 V, depending on the layer, so only the mean of many is a prediction. A state's shares are as the DFT code divides it among the atoms, and another division would give other shares.", "zero_of_the_shifts": "The blank only adds HfO₂ to HfO₂, which should shift nothing, yet its vacuum step lies 0.26 ± 0.05 V from that of the stack with no layer, for an unknown cause. So the zero of these shifts is unsure by about that much, and those from the blank were mostly more negative than the measured ones.", "threshold_shift_of_all_cells_V": {"mean": -0.413, "standard_error": 0.062, "cells": 125, "mean_from_the_stack_with_no_layer": -0.145}, "r2SCAN": {"vacuum_step_hafnia_less_silica_eV": -1.087, "slab_gap_eV": 1.38, "highest_filled_state_shares": {"O": 0.87, "Si": 0.01, "Hf": 0.01, "Y": 0.02, "Ce": 0.09}, "lowest_empty_state_shares": {"O": 0.03, "Si": 0.0, "Hf": 0.0, "Y": 0.0, "Ce": 0.96}, "threshold_shift_V": -0.573, "largest_force_left_eV_per_angstrom": 0.105, "dopants": {"Ce": {"effective_coordination_number": 3.78, "oxygen_bond_angstrom": 2.144, "share_of_its_oxygens_on_Si": 0.47, "share_of_its_oxygens_on_Hf": 0.2}, "Y": {"effective_coordination_number": 5.23, "oxygen_bond_angstrom": 2.261, "share_of_its_oxygens_on_Si": 0.33, "share_of_its_oxygens_on_Hf": 0.5}}, "Si_O_Si_bridges": 42, "oxygens_on_one_Si": 12, "O_O_bonds": 0}, "structure_from_the_learned_potentials": {"cell_angstrom": [10.5, 10.5, 30.0], "elements": "O O O O O O Si O O O O Si O Si O O O O O O Si Si O O O Si O O Si Si O O Si O O O Si Si O O O Si O Si O Si O O O O O Si Si Si O O Si Si O Si O Si O Si O O O Si O O O Si O Hf Hf O O Hf O Hf Hf O O Hf O O Hf O O O O O Hf Hf Hf O O O O O O Hf O Hf O O O Hf O Hf O Hf Hf Hf O O Hf O O O O O O Hf O O O O O O O O Hf O O O Hf Hf O O Hf Hf O O Y O O O O Y O Y O O Y O O Ce Ce O O O O O Ce Ce", "tags": "0111001010010010101010111001010000101100101101000110011100100100110111011222112211222222211111112221222212221112211111212111122211211221212221111111111111111111111111", "positions_angstrom": [[5.513, 0.102, 5.809], [10.085, 0.661, 10.253], [0.234, 0.473, 12.848], [5.109, 4.504, 13.803], [1.048, 9.253, 6.573], [4.401, 6.578, 8.698], [4.356, 3.481, 9.988], [0.268, 1.223, 5.768], [6.144, 9.216, 12.504], [9.171, 1.807, 7.754], [7.974, 6.078, 5.64], [6.911, 1.542, 16.37], [6.774, 4.021, 6.618], [9.333, 6.546, 8.382], [7.874, 0.668, 12.402], [2.059, 8.61, 8.887], [8.214, 6.493, 12.304], [5.366, 3.629, 8.7], [9.216, 6.628, 9.973], [2.837, 3.448, 9.26], [5.191, 7.643, 9.621], [8.251, 4.642, 6.419], [4.543, 2.122, 10.849], [9.033, 4.452, 13.832], [2.717, 1.229, 15.94], [6.03, 10.327, 8.824], [4.247, 4.987, 6.656], [6.378, 0.101, 10.368], [10.263, 1.562, 8.907], [2.422, 8.531, 10.441], [8.074, 7.434, 7.827], [4.642, 2.486, 6.401], [9.298, 1.867, 6.134], [9.106, 3.44, 5.697], [1.992, 9.957, 11.14], [2.879, 0.58, 6.308], [7.284, 9.956, 11.597], [1.547, 5.938, 12.029], [4.71, 0.629, 8.283], [7.489, 8.835, 5.713], [5.05, 6.862, 12.558], [4.408, 0.924, 6.693], [2.05, 3.525, 14.21], [5.412, 8.097, 13.548], [7.22, 0.104, 7.77], [4.45, 5.354, 12.602], [5.75, 8.758, 8.586], [9.016, 5.047, 7.808], [2.831, 7.26, 6.752], [1.684, 2.0, 11.207], [4.065, 8.435, 10.554], [1.318, 0.357, 6.689], [1.547, 7.996, 7.479], [1.527, 3.326, 10.239], [2.87, 5.677, 12.876], [1.257, 4.68, 11.061], [7.268, 7.373, 6.394], [4.265, 6.544, 7.076], [4.206, 9.075, 14.043], [5.257, 3.793, 7.087], [1.049, 0.831, 8.226], [9.255, 6.03, 13.467], [5.643, 7.14, 6.433], [7.098, 10.354, 6.158], [5.654, 8.765, 17.144], [4.523, 4.711, 11.072], [0.276, 7.023, 7.762], [0.789, 0.624, 11.393], [6.503, 7.016, 10.335], [0.198, 3.056, 9.365], [8.124, 0.929, 5.496], [8.018, 7.23, 10.897], [2.02, 2.182, 20.531], [0.393, 1.94, 24.073], [0.394, 7.194, 24.071], [5.646, 3.093, 24.495], [3.613, 7.677, 19.461], [5.468, 3.256, 18.387], [9.147, 8.344, 24.496], [9.144, 9.78, 22.968], [0.347, 1.019, 20.286], [9.221, 10.052, 20.891], [2.138, 8.342, 24.497], [7.393, 7.196, 24.076], [7.393, 0.69, 22.487], [3.893, 0.69, 22.485], [2.144, 4.529, 22.975], [5.644, 8.344, 24.504], [9.144, 5.902, 24.445], [5.641, 4.731, 20.941], [5.794, 1.973, 20.027], [0.228, 4.702, 18.838], [5.532, 8.828, 19.063], [2.173, 8.967, 18.927], [7.407, 0.766, 20.368], [9.155, 4.644, 20.883], [7.397, 3.416, 22.68], [3.894, 5.942, 22.49], [0.397, 5.933, 22.492], [2.071, 3.982, 16.858], [0.395, 3.407, 22.682], [3.893, 7.192, 24.076], [5.641, 0.652, 24.442], [2.142, 9.777, 22.966], [2.248, 9.266, 16.99], [0.394, 8.657, 22.673], [2.146, 5.9, 24.446], [5.645, 4.533, 22.97], [4.022, 4.716, 18.806], [3.847, 1.035, 20.306], [8.93, 7.118, 20.468], [5.643, 9.781, 22.972], [9.147, 4.531, 22.974], [7.401, 5.698, 20.399], [0.717, 7.613, 19.405], [9.02, 2.006, 20.154], [2.079, 3.608, 18.836], [7.298, 4.32, 18.94], [2.142, 3.089, 24.503], [5.579, 10.052, 20.868], [3.894, 3.415, 22.685], [0.47, 2.175, 18.418], [2.156, 5.076, 20.663], [4.102, 5.949, 20.328], [8.614, 7.703, 17.728], [9.142, 0.65, 24.44], [3.894, 8.664, 22.687], [0.393, 0.683, 22.488], [7.116, 0.12, 15.644], [5.991, 7.04, 19.896], [7.392, 5.943, 22.492], [5.683, 4.3, 16.619], [9.286, 8.65, 19.23], [9.144, 3.092, 24.5], [5.642, 5.902, 24.444], [7.36, 2.575, 15.182], [7.394, 1.946, 24.069], [0.211, 5.94, 20.385], [7.393, 8.664, 22.685], [2.142, 0.647, 24.438], [3.893, 1.942, 24.071], [9.097, 3.394, 18.472], [2.13, 10.102, 20.725], [7.437, 9.74, 19.07], [0.796, 0.527, 16.674], [0.324, 6.193, 13.059], [10.33, 2.112, 15.457], [0.287, 10.1, 18.756], [5.352, 1.69, 16.843], [7.864, 8.523, 15.944], [8.92, 6.749, 14.858], [4.186, 10.092, 16.094], [6.362, 7.507, 14.682], [7.714, 1.919, 17.765], [0.342, 4.173, 15.424], [4.515, 1.379, 13.869], [1.704, 7.282, 11.125], [3.597, 3.089, 15.313], [4.248, 0.504, 12.216], [9.684, 9.97, 15.491], [3.655, 2.296, 18.685], [8.29, 8.827, 11.029], [8.946, 4.304, 16.695], [3.956, 10.185, 18.812], [9.054, 1.016, 14.204], [7.186, 4.792, 15.292]]}, "structure_after_r2SCAN": {"cell_angstrom": [10.5, 10.5, 30.0], "elements": "O O O O O O Si O O O O Si O Si O O O O O O Si Si O O O Si O O Si Si O O Si O O O Si Si O O O Si O Si O Si O O O O O Si Si Si O O Si Si O Si O Si O Si O O O Si O O O Si O Hf Hf O O Hf O Hf Hf O O Hf O O Hf O O O O O Hf Hf Hf O O O O O O Hf O Hf O O O Hf O Hf O Hf Hf Hf O O Hf O O O O O O Hf O O O O O O O O Hf O O O Hf Hf O O Hf Hf O O Y O O O O Y O Y O O Y O O Ce Ce O O O O O Ce Ce", "tags": "0111001010010010101010111001010000101100101101000110011100100100110111011222112211222222211111112221222212221112211111212111122211211221212221111111111111111111111111", "positions_angstrom": [[5.513, 0.102, 5.809], [10.089, 0.673, 10.261], [0.222, 0.547, 12.871], [5.036, 4.524, 13.768], [1.048, 9.253, 6.573], [4.401, 6.578, 8.698], [4.349, 3.483, 9.977], [0.268, 1.223, 5.768], [6.15, 9.205, 12.506], [9.171, 1.807, 7.754], [7.974, 6.078, 5.64], [6.751, 1.6, 16.28], [6.774, 4.021, 6.618], [9.333, 6.546, 8.382], [7.85, 0.679, 12.361], [2.059, 8.61, 8.887], [8.147, 6.513, 12.294], [5.366, 3.629, 8.7], [9.208, 6.625, 9.974], [2.837, 3.448, 9.26], [5.176, 7.652, 9.619], [8.251, 4.642, 6.419], [4.543, 2.124, 10.839], [8.93, 4.504, 13.84], [2.572, 1.25, 15.816], [6.03, 10.327, 8.824], [4.247, 4.987, 6.656], [6.332, 0.088, 10.377], [10.263, 1.562, 8.907], [2.407, 8.558, 10.443], [8.074, 7.434, 7.827], [4.642, 2.486, 6.401], [9.298, 1.867, 6.134], [9.106, 3.44, 5.697], [1.992, 9.988, 11.148], [2.879, 0.58, 6.308], [7.272, 9.951, 11.583], [1.5, 5.958, 12.004], [4.71, 0.629, 8.283], [7.489, 8.835, 5.713], [5.001, 6.883, 12.516], [4.408, 0.924, 6.693], [1.859, 3.654, 14.208], [5.362, 8.102, 13.521], [7.22, 0.104, 7.77], [4.398, 5.377, 12.566], [5.75, 8.758, 8.586], [9.016, 5.047, 7.808], [2.831, 7.26, 6.752], [1.684, 2.029, 11.206], [4.053, 8.464, 10.551], [1.318, 0.357, 6.689], [1.547, 7.996, 7.479], [1.518, 3.343, 10.224], [2.826, 5.7, 12.845], [1.24, 4.715, 11.01], [7.268, 7.373, 6.394], [4.265, 6.544, 7.076], [4.171, 9.115, 13.982], [5.257, 3.793, 7.087], [1.049, 0.831, 8.226], [9.196, 6.068, 13.455], [5.643, 7.14, 6.433], [7.098, 10.354, 6.158], [5.53, 8.807, 17.092], [4.498, 4.716, 11.053], [0.276, 7.023, 7.762], [0.781, 0.661, 11.413], [6.486, 7.008, 10.319], [0.198, 3.059, 9.347], [8.124, 0.929, 5.496], [7.997, 7.23, 10.876], [1.865, 2.215, 20.497], [0.219, 1.992, 24.029], [0.22, 7.247, 24.027], [5.472, 3.145, 24.451], [3.462, 7.72, 19.421], [5.305, 3.294, 18.328], [8.973, 8.396, 24.452], [8.97, 9.832, 22.923], [0.185, 1.056, 20.243], [9.066, 10.09, 20.846], [1.964, 8.394, 24.453], [7.219, 7.248, 24.032], [7.219, 0.742, 22.443], [3.719, 0.742, 22.441], [1.97, 4.581, 22.93], [5.47, 8.396, 24.46], [8.97, 5.954, 24.401], [5.464, 4.768, 20.902], [5.637, 1.99, 19.959], [0.06, 4.747, 18.775], [5.375, 8.854, 19.006], [2.018, 9.0, 18.884], [7.238, 0.786, 20.334], [8.984, 4.671, 20.828], [7.223, 3.469, 22.636], [3.72, 5.994, 22.445], [0.223, 5.985, 22.448], [1.942, 4.008, 16.852], [0.221, 3.459, 22.638], [3.719, 7.245, 24.032], [5.467, 0.704, 24.397], [1.968, 9.83, 22.922], [2.111, 9.296, 16.948], [0.219, 8.709, 22.629], [1.972, 5.952, 24.402], [5.471, 4.585, 22.926], [3.86, 4.753, 18.768], [3.692, 1.062, 20.252], [8.752, 7.135, 20.374], [5.469, 9.833, 22.928], [8.973, 4.583, 22.93], [7.224, 5.722, 20.359], [0.569, 7.65, 19.387], [8.837, 2.027, 20.095], [1.926, 3.645, 18.826], [7.12, 4.335, 18.91], [1.968, 3.141, 24.459], [5.406, 10.078, 20.818], [3.72, 3.468, 22.641], [0.305, 2.217, 18.406], [1.986, 5.109, 20.616], [3.938, 5.988, 20.28], [8.534, 7.794, 17.633], [8.968, 0.702, 24.396], [3.72, 8.716, 22.643], [0.219, 0.735, 22.444], [6.988, 0.19, 15.546], [5.826, 7.048, 19.8], [7.218, 5.995, 22.448], [5.496, 4.325, 16.563], [9.148, 8.692, 19.183], [8.97, 3.144, 24.456], [5.468, 5.954, 24.4], [7.191, 2.648, 15.101], [7.22, 1.998, 24.025], [0.04, 5.972, 20.333], [7.219, 8.716, 22.641], [1.968, 0.7, 24.394], [3.718, 1.994, 24.026], [8.926, 3.424, 18.444], [1.974, 10.139, 20.675], [7.28, 9.761, 19.039], [0.671, 0.582, 16.632], [0.256, 6.196, 13.006], [10.182, 2.225, 15.514], [0.148, 10.14, 18.707], [5.192, 1.726, 16.758], [7.787, 8.608, 15.866], [8.895, 6.835, 14.822], [4.035, 10.13, 16.077], [6.272, 7.479, 14.672], [7.557, 1.976, 17.668], [0.205, 4.297, 15.489], [4.391, 1.443, 13.793], [1.675, 7.322, 11.131], [3.434, 3.151, 15.263], [4.258, 0.495, 12.184], [9.567, 10.077, 15.453], [3.494, 2.325, 18.633], [8.272, 8.832, 10.992], [8.746, 4.376, 16.677], [3.805, 10.223, 18.741], [8.97, 1.158, 14.177], [7.038, 4.858, 15.251]]}, "run_times": ["melt and quench of 2 cells with the learned potential PET-MAD, 64 runs (166 atoms): 2,122 to 6,489 s each on 4 vCPUs (AMD EPYC, Intel Xeon).", "r²SCAN relaxation, 128 runs (166 atoms): 437 to 18,633 s each on 16 vCPUs (AMD EPYC, Intel Xeon).", "HSE06 single point, 4 runs (166 atoms): 492 to 839 s each on 16 vCPUs (AMD EPYC)."]}